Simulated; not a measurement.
{"formula": "Na2ZnInF8", "space_group": "P2/m", "property": "refractive index and optical absorption", "method": {"name": "r²SCAN by independent particles, moved to HSE06's gap, without excitons, local fields, phonons or spin–orbit coupling", "program": "dft", "known_error": "We have no test on magnets, and in our tests on 54 other crystals with direct gaps over 1.2 eV, it missed the refractive index measured below the gap by 3% on average."}, "notes": ["Spin–orbit coupling, which is left out, may change the gap and this spectrum.", "The onsets share the error of HSE06's gap. We have no test on such magnets, and in our tests on 44 magnetic insulators of 3d metals HSE06 missed the measured gap by 0.7 eV on average.", "The remaining notes are on the crystal's structure and ground state.", "r²SCAN can choose the wrong magnetic order, or give one to a crystal that really has none."], "caution": "Some of these results are doubtful; see the notes after them.", "values": {"refractive_index_at_long_wavelengths": 1.63, "electronic_permittivity": 2.67, "refractive_index_at_589_nm": 2.14, "refractive_index_at_589_nm_by_polarisation": {"at 39° from a": 1.95, "along b": 2.21, "at 41° from c": 2.25}, "birefringence_at_long_wavelengths": 0.21, "birefringence_at_589_nm": 0.296, "abbe_number": null, "onset_of_direct_absorption_at_1_per_μm_eV": 1.88, "onset_above_band_gap_eV": 0.04, "onset_of_direct_absorption_at_10_per_μm_eV": 2.08, "direct_absorption_at_589_nm_per_μm": 12, "efficiency_of_an_ideal_solar_cell_0.5_μm_thick_by_direct_absorption_percent": 23.3}, "structure": {"cell": {"a": 4.978, "b": 6.491, "c": 4.976, "beta": 91.82}, "sites": [["Na", "2i", 0, 0.2448, 0], ["Zn", "1g", 0.5, 0, 0.5], ["In", "1h", 0.5, 0.5, 0.5], ["F", "2m", 0.2319, 0, 0.2406], ["F", "2n", 0.2054, 0.5, 0.2135], ["F", "4o", 0.322, 0.2379, 0.685]], "relaxed_in": "r²SCAN", "starting_structure": "a calculated one from the Alexandria database"}, "ground_state": {"method": "r²SCAN", "program": "dft", "energy_above_hull_meV_per_atom": 40, "magnetic_order": "antiferromagnetic"}, "notes_on_the_results": {"notes": ["Every transition is moved up by 1.24 eV, which makes the least direct gap 1.85 eV, as in HSE06. That is also its band gap, to within 0.02 eV.", "The transition across r²SCAN's least direct gap is forbidden or nearly so: its Kane energy 2|p|²/m is under 0.01 eV. No transition at that point up to 3.0 eV higher has a mean Kane energy of 1 eV.", "Some polarisation reaches 1 per μm at 1.85 eV, and at 2.01 eV all of them do, a spread of 0.16 eV. The first polarisation lies at 32° from a and the last nearly perpendicular to the ab plane, 64° apart. In between, the strongest absorption falls back to 0.75 per μm, at 1.95 eV.", "Up to 9 eV, the mean ε₂, smoothed by 0.1 eV, has peaks of 2.3 at 2.2 eV and 2.5 at 4.0 eV.", "Light of 589 nm lies above the direct gap, so the index there is the real part of a complex one, which we haven't tested and which can change fast with the wavelength. The mean index doesn't rise from 656 nm to 486, where it is 1.93 and 1.51, so it has no Abbe number.", "Sunlight (AM1.5G) offers 18.6 mA/cm² above the band gap of 1.84 eV, of which a film 500 nm thick on a mirror, with no reflection at its front, absorbs 16.4. With only the radiative loss of a perfect absorber with that gap, a film's efficiency would be 23.3%. That is as uncertain as the absorption near the edge.", "The shift exceeds the gap that it corrects, so the strength of the absorption near the edge is uncertain. Where that absorption is strong, the index is uncertain too, even at long wavelengths. In a magnet one shift for all transitions is crude, and those within an ion's own shell, which colour many such crystals, are missing.", "The remaining notes are on the crystal's structure and ground state.", "The crystal's structure is within 0.1 Å of space group Cmmm.", "Where a spin is spread over several atoms, as here, the gap in r²SCAN was typically about half of HSE06's in our tests."]}, "run_times": {"this_property": ["HSE06 single point with band energies (24 atoms, 30 k-points, bands at 10 k-points, spin-polarised): 92 s on 16 vCPUs (Intel Xeon).", "r²SCAN single point with independent-particle optics (24 atoms, 120 k-points, 30-point k-mesh for the optics, 169 bands, k·p interpolation between the k-points, spin-polarised): 52 s on 16 vCPUs (Intel Xeon).", "r²SCAN single point with independent-particle optics (24 atoms, 120 k-points, 1 k-point for the optics, 31 empty bands, spin-polarised): 56 s on 16 vCPUs (Intel Xeon).", "Together these used 53 vCPU-minutes."]}}